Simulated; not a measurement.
{"formula": "Lu2In", "space_group": "P6_3/mmc", "property": "surface energy and work function", "of": {"face": "(0 0 0 1)", "terminations": ["LuIn, with Lu at 1.64 Å beneath it as cut", "Lu, with LuIn at 1.64 Å beneath it as cut"]}, "method": {"name": "r²SCAN on a slab", "program": "dft", "known_error": "In our r²SCAN tests on four faces of Fe and Ni, work functions were 0.25 to 1.0 eV too low, and Fe's mean surface energy matched measurement; other magnets' are untested."}, "notes": ["The slab was started in the crystal's magnetic order, and no other was tried at the face.", "The surface stress is rough: in our test on one face of a metal, it went from 0.8 to 1.9 N/m with the mesh and the thickness.", "The cut breaks 21.1 Lu–In (3.28 to 3.44 Å) and 16.8 Lu–Lu (3.28 to 3.44 Å) bonds per nm², for the two new faces together.", "The slab's two sides differ, so its energy and stress are their means, and any pair of numbers is in the order of the terminations.", "The slab is bare and stoichiometric. A learned potential (PET-OMat) chose its cut and starting positions, from which r²SCAN relaxed it, with its middle held. A reconstruction may have been missed, and no other thickness was tried."], "caution": "The crystal's structure or ground state is in some doubt; see the notes after the results.", "structure": {"cell": {"a": 5.237, "c": 6.556}, "sites": [["Lu", "2a", 0, 0, 0], ["Lu", "2c", "1/3", "2/3", 0.25], ["In", "2d", "1/3", "2/3", 0.75]], "relaxed_in": "r²SCAN", "starting_structure": "a calculated one from the Materials Project", "slab": {"atoms": 12, "thickness_A": 13.1, "surface_cell": {"a": 5.24, "b": 5.24, "gamma": 120.0}}}, "values": {"mean_surface_energy_J_per_m2": 1.28, "work_function_eV": [3.68, 2.66], "mean_tensile_surface_stress_averaged_over_directions_N_per_m": 1.1, "outer_atoms_move_out_from_slab_middle_A": [{"Lu": 0.01, "In": -0.13}, {"Lu": -0.07}]}, "ground_state": {"method": "r²SCAN", "program": "dft", "energy_above_hull_meV_per_atom": 0, "magnetic_order": "ferromagnetic", "kind_of_order_is_decided_in_this_method": false}, "notes_on_the_results": {"notes": ["Another cut of this face gives 1.32 J/m².", "The remaining notes are on the crystal's structure and ground state.", "The magnetic order is undecided, since the lowest states are too close to rank with confidence. DFT often gives a metal weak moments that the real one lacks, so this one's may not be real."]}, "run_times": {"this_property": ["The learned potential PET-OMat, first guess at the structure, which DFT may not use (6 atoms): 7 s on 4 vCPUs (Intel Xeon).", "The learned potential PET-OMat, screening and relaxations of candidate slabs, 3 runs (at most 96 atoms): from 34 s (1 face) to 3.3 min (13 faces) on 16 vCPUs (AMD EPYC), summing to 4.5 min.", "r²SCAN relaxation in a fixed cell, 2 runs (spin-polarised, cell with vacuum): 4.8 min (24 atoms, 24 k-points, 5 steps) and 5.4 min (18 atoms, 42 k-points, 4 steps) on 4 vCPUs.", "r²SCAN relaxation in a fixed cell, 4 runs (spin-polarised, cell with vacuum): from 34 s (12 atoms, 49 k-points, 4 steps) to 12 min (36 atoms, 24 k-points, 7 steps) on 16 vCPUs (AMD EPYC), summing to 20 min.", "r²SCAN single point, 5 runs (spin-polarised): from 40 s (6 atoms, 1,210 k-points) to 14 min (24 atoms, 54 k-points, cell with vacuum) on 4 vCPUs, summing to 27 min.", "r²SCAN single point, 6 runs: from 31 s (12 atoms, 810 k-points) to 10 min (36 atoms, 54 k-points, spin-polarised, cell with vacuum) on 16 vCPUs (AMD EPYC), summing to 17 min.", "Together these used 14 vCPU-hours.", "These runs were for 5 cuts of its faces together."]}}